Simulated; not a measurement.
{"formula": "Rb2CdBr2Cl2", "space_group": "I4/mmm", "property": "relaxed structure and formation energy", "method": {"name": "r²SCAN+rVV10", "program": "dft"}, "notes": ["A learned potential took the relaxation's first steps, and DFT finished it. No distortion of lower symmetry was looked for, except any that an order of spins or orbitals brings, so the crystal may be unstable against one.", "The hull is built from a list of measured and predicted phases of these elements, in the same method. Most of those were relaxed by a learned potential and then loosely by DFT, which in a few left the potential's cell as it was.", "The formation energy is relative to bcc Rb, hcp Cd, solid Br₂ and Cl₂ molecules.", "Our list of phases has no other structure of this formula, so none was compared.", "The gap of a halide in r²SCAN+rVV10 is typically 25 to 35% too narrow, by our tests."], "structure": {"cell": {"a": 5.198, "c": 16.794}, "sites": [["Rb", "4e", 0, 0, 0.3649], ["Cd", "2a", 0, 0, 0], ["Br", "4e", 0, 0, 0.1631], ["Cl", "4c", 0, 0.5, 0]], "relaxed_in": "r²SCAN+rVV10", "before_relaxation": {"source": "a calculated one, made by putting other elements into a structure from the Materials Project or the Crystallography Open Database and relaxing it with the learned potential PET-OMat", "space_group": "I4/mmm", "cell": {"a": 5.34, "c": 17.111}, "sites": [["Rb", "4e", 0, 0, 0.365], ["Cd", "2a", 0, 0, 0], ["Br", "4e", 0, 0, 0.1609], ["Cl", "4c", 0, 0.5, 0]]}}, "values": {"formation_energy_eV_per_atom": -1.796, "energy_above_hull_meV_per_atom": 0, "cohesive_energy_eV_per_atom": 3.02, "band_gap_eV": 3.47, "gap_is_direct": false, "least_direct_gap_eV": 3.62, "density_g_per_cm3": 3.76, "volume_Å3_per_atom": 32.41, "magnetic_order": "none", "dimensions_of_bonding": 3, "is_polar": false, "nearest_neighbours_Å": {"Cd–Cl": 2.6, "Cd–Br": 2.74, "Rb–Br": 3.39}, "neighbours": {"Rb": "5 Br (1 at 3.39 and 4 at 3.71 Å) and 4 Cl at 3.45 Å", "Cd": "4 Cl at 2.60 Å and 2 Br at 2.74 Å [CdCl₄Br₂ octahedron]", "Br": "1 Cd at 2.74 Å and 5 Rb (1 at 3.39 and 4 at 3.71 Å)", "Cl": "2 Cd at 2.60 Å (180° apart) and 4 Rb at 3.45 Å"}, "lowest_mixture_of_other_formulas": [{"formula": "Rb4CdCl6", "space_group": "R-3c", "share_of_atoms": 0.524, "formation_energy_eV_per_atom": -2.092, "structure_is_from": "the Materials Project"}, {"formula": "RbCdBr3", "space_group": "Pnma", "share_of_atoms": 0.476, "formation_energy_eV_per_atom": -1.463, "structure_is_from": "the Materials Project"}], "energy_above_that_mixture_meV_per_atom": -4}, "notes_on_the_results": {"notes": ["Through its 2 Br and 4 Cl, Cd shares corners with 4 Cd (Cd–Cl–Cd 180°). That count leaves out Rb.", "No moments survive from a start with parallel spins.", "The band gap is indirect, from the zone-boundary point k = (0.5, 0, 0.5) to Γ. The least direct gap lies at Γ. Here k is in the reciprocal axes of the conventional cell."], "on_the_method": {"known_error": "On compounds with a large volume per atom in our tests, it missed measured formation enthalpies by 0.06 eV per atom and volumes by 1.7% on average. Its competing phases and elements may have used any of our builds. Put on one zero, their energies agreed within 0.13 meV per atom in nine of ten, but about one magnetic run in fifty ended in another state."}}, "run_times": {"relaxation_and_ground_state": ["The learned potential PET-MAD, first guess at the structure, which DFT may not use (7 atoms): 14 s on 4 vCPUs (AMD EPYC).", "r²SCAN+rVV10 single point, 2 runs (7 atoms): 8 s (147 k-points) and 12 s (36 k-points, spin-polarised) on 4 vCPUs (Intel Xeon).", "r²SCAN+rVV10 relaxation (7 atoms, 36 k-points, 6 steps): 12 s on 4 vCPUs (Intel Xeon).", "r²SCAN+rVV10 single point with band energies, 2 runs (7 atoms, 36 k-points): 16 s (bands at 34 k-points) and 17 s (bands at 50 k-points) on 4 vCPUs (Intel Xeon).", "Together these used 5.3 vCPU-minutes."]}}